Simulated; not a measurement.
{"material": "amorphous Zr₆₀Ta₃₄Si₆", "nominal_atomic_percent": {"Si": 6.0, "Ta": 34.0, "Zr": 60.0}, "how_its_cells_were_made": "The learned potential PET-MAD-S 1.6 cooled 6 melts of about 100 atoms (starting temperature 2500 to 2900 K) at 28 to 32 K/ps, with its pressure corrected to DFT's, to 45% of their starting temperature, and then to 300 K in a few ps. VASP, in r²SCAN at one k-point, without spin, then relaxed each glass's atoms and volume at 0 K. So fast a quench leaves more disorder than a real glass has, and the composition may really crystallise or unmix.", "cell": "Number 5 of 6. One cell's values scatter about the glass's.", "atoms_in_the_cell": {"Si": 6, "Ta": 34, "Zr": 60}, "structure": {"method": "A learned potential's quench, relaxed in r²SCAN by VASP.", "cubic_cell_side_angstrom": 12.823, "positions_angstrom": {"Si": [[7.98, 10.19, 6.53], [0.88, 2.02, 11.11], [9.52, 9.66, 1.59], [1.73, 0.09, 8.25], [11.55, 3.09, 1.98], [10.19, 8.42, 9.89]], "Ta": [[11.0, 10.93, 10.03], [3.1, 6.62, 5.88], [1.28, 2.7, 8.55], [7.33, 12.64, 7.47], [10.56, 6.33, 11.36], [10.01, 6.67, 4.68], [1.31, 4.09, 5.99], [12.44, 0.65, 1.5], [11.69, 3.49, 7.62], [5.77, 11.98, 9.95], [8.54, 4.57, 5.76], [5.21, 5.88, 10.29], [12.25, 4.12, 10.41], [10.23, 11.92, 7.64], [11.73, 1.06, 9.21], [7.41, 6.6, 3.68], [1.31, 7.8, 1.31], [10.04, 4.16, 0.05], [2.88, 7.08, 9.59], [7.85, 11.66, 2.47], [6.9, 4.57, 1.28], [6.7, 9.14, 2.13], [5.23, 7.3, 7.94], [3.62, 4.1, 4.65], [11.08, 11.52, 2.71], [4.59, 0.12, 7.58], [5.77, 5.69, 5.76], [0.59, 6.47, 11.51], [7.9, 7.4, 6.58], [3.88, 8.97, 1.28], [5.32, 0.83, 12.17], [0.04, 10.97, 7.95], [6.18, 3.89, 3.73], [7.86, 5.22, 11.59]], "Zr": [[2.53, 4.25, 10.69], [0.65, 12.07, 11.09], [5.24, 3.63, 11.96], [3.36, 1.11, 10.2], [5.5, 8.63, 4.89], [2.79, 11.46, 5.89], [2.19, 8.81, 7.23], [9.51, 1.19, 1.82], [4.53, 6.54, 2.94], [4.17, 1.15, 3.94], [9.15, 6.93, 1.4], [10.51, 9.01, 7.17], [11.69, 8.88, 12.58], [7.83, 1.43, 4.48], [9.56, 3.33, 9.97], [12.67, 0.85, 6.42], [7.71, 7.37, 9.61], [11.85, 5.87, 1.7], [6.18, 1.5, 1.88], [3.62, 11.39, 12.15], [8.75, 0.16, 10.1], [10.17, 11.72, 12.77], [11.21, 1.58, 11.97], [7.2, 4.88, 8.29], [4.44, 11.56, 2.28], [9.41, 12.03, 4.98], [5.08, 8.92, 10.71], [11.01, 1.69, 4.27], [1.33, 12.63, 3.61], [11.88, 8.63, 2.97], [6.16, 11.68, 4.93], [0.86, 5.67, 8.28], [2.74, 1.71, 6.17], [1.17, 2.68, 3.33], [6.23, 2.16, 9.35], [0.84, 3.9, 0.4], [5.37, 10.12, 7.54], [3.87, 4.35, 7.89], [2.99, 10.75, 9.22], [12.46, 10.56, 5.14], [1.6, 5.76, 3.35], [3.77, 3.66, 1.79], [6.07, 2.52, 6.31], [6.7, 11.19, 12.7], [7.93, 2.07, 12.19], [0.03, 7.33, 5.76], [9.19, 4.12, 2.97], [2.4, 9.05, 3.9], [11.59, 4.56, 4.89], [6.19, 7.15, 0.19], [10.28, 6.0, 8.03], [2.42, 1.07, 0.58], [3.33, 6.35, 12.66], [9.36, 1.92, 7.18], [12.77, 8.38, 9.4], [8.91, 9.2, 4.16], [1.82, 9.17, 11.6], [8.13, 10.22, 9.24], [8.57, 8.97, 12.01], [1.08, 10.74, 1.43]]}}, "density": {"method": "The volume that VASP's r²SCAN gave after the learned potential's quench.", "known_error": "Against 31 measured amorphous metals it was 3% high on average, and its root-mean-square error in a change was 9%.", "g_per_cm3": 9.29}, "resistivity": {"method": "Calculated by the Kubo–Greenwood formula, in r²SCAN without spin, by our plane-wave PAW DFT code, at 500 eV on a shifted 3×3×3 mesh. The formula's delta function is broadened to a half-width of 0.1 eV at 1/e of its height. The conductivity is averaged over the axes. The structure is VASP's relaxed one, with no thermal motion, so the temperature enters only by the Fermi function. Spin–orbit coupling, localisation beyond the cell, and a real sample's impurities, voids and surfaces are left out.", "known_error": "It narrowly missed our bar on 93 measured amorphous metals with under 40% of Mn, Fe and Co. It was about 10% low on average, and the root-mean-square error of the logarithm was 26% (32% among films), against 53% for one constant. By a split made afterwards, the 71 that are based on transition metals give 21% against 28%, with 83% of clearly different pairs in the right order, where our bar is 85%. All ten that measure over 300 µΩ cm came out at 0.4 to 0.7 of that. Only one of the 93 held nitrogen, and none was a boride or phosphide of an early transition metal.", "at_300_k_microohm_cm": 155.0, "at_other_broadenings_microohm_cm": {"0.05 eV": 158.0, "0.2 eV": 151.0, "0.4 eV": 142.0}, "notes_on_the_results": {"cautions": ["Among the checked alloys that were calculated at 100 to 200 µΩ cm, one constant did as well as this method (22%), so a small difference from another such alloy may not be real."]}}, "density_of_states": {"method": "Our sums over the same levels, in r²SCAN without spin, by our plane-wave PAW DFT code, each broadened by exp(−x²/s²) with s = 0.15 eV, and counting both spins.", "known_error": "It wasn't checked against measurements. A measured Sommerfeld coefficient is larger than the bare one, by the electrons' coupling to vibrations and spins.", "at_the_fermi_level_per_ev_and_atom": 1.0}, "run_times": ["r²SCAN ground state and Kubo–Greenwood sums in our DFT code (100 atoms): 407 s on 16 vCPUs (AMD EPYC)."]}